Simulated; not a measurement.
{"property": "hyperfine couplings of a paramagnetic defect, as ESR and ENDOR would see them", "host": "β-Si₃N₄", "formula": "Si3N4", "defect": "Mg on a site of Si next to a vacancy of N", "symbol": "Mg_Si–v_N", "charge": -2, "spin_S": "1/2", "lies_on": "site 1 of N's 2 kinds (3 Si at a mean 1.73 Å in the crystal)", "method": "Every coupling is calculated by DFT, and not measured, in the plane-wave PAW program VASP 6.6.1 (a patched build), with the tensors as in Szász, Hornos, Marsman and Gali (Phys. Rev. B 88, 075202). Each is under its method's name: the screened hybrid HSE06; DD-PBE0, an unscreened hybrid with a share of 1/ε∞ = 0.248 of exact exchange (with ε∞ from r²SCAN in our DFT code); the meta-GGA r²SCAN; or the GGA PBEsol. With less exact exchange a trapped carrier tends to spread further. The cell has 168 sites, on r²SCAN's lattice from our DFT code, with the Γ point alone, a cutoff of 405 eV and the PAW files Mg_pv, N and Si_GW. The starting structure and the spin came from an earlier search over sites, shapes and spins, in r²SCAN and HSE06 in our DFT code. HSE06 relaxed it at that spin, aiming at forces under 0.05 eV/Å. Each method was then made self-consistent at that one structure and spin, from HSE06's orbitals. The contact term includes VASP's perturbative term for the core's polarisation at N, which VASP finds with a GGA's potential in every method. It leaves out the frozen core's polarisation at Mg and Si. The calculation is scalar-relativistic, with no spin–orbit coupling, and so has no g shift and no orbital term. It has no vibrations either. Nuclear spins, moments and abundances are from EasySpin's table, after Stone (IAEA INDC(NDS)-0658 and 0650).", "lab_check": "For nuclei other than transition-metal guests' own, the method passed its check against 73 measured couplings of 45 centres: HSE06's median error in a coupling's size was 7%, with 65 within 30%. DD-PBE0's was 7%, r²SCAN's 10% and PBEsol's 19%. HSE06's median error in 16 measured quadrupole couplings' sizes was 8%, and 58 of 71 centres had the point group of their source's model. Signs weren't checked, and many of the measured values were read from abstracts or from others' tables. Another 8 measured centres have no finished calculation.", "known_error": "In tests in HSE06 on a few centres, the largest coupling of the atom with the most spin changed by up to 7% in a cell twice as large (5 centres, in SiC, AlN, Si₃N₄ and HfO₂), by up to 3% with a higher cutoff and finer grids (9 centres), and by under 1% when relaxed further (10). In the first two of those tests, weaker couplings changed by up to 11% and 6%. All of those were at the Γ point. For five more centres in smaller cells of InGaZnO₄, In₂O₃ and ZnO, three of them at a mean-value point, the higher cutoff and finer grids changed none by over 4%. In narrower gaps the spin reaches further, and the errors are larger: for Se⁺ in Si, in PBEsol, 512 sites on a mesh changed the nearest Si's coupling by about 20%, and a weaker one by over a factor of two. Each PAW file was tested on a few small radicals or free ions, against all-electron X2C in PySCF in the same functional, with the coupling's operator by our own code. Each isotope below has VASP's error in a for the worst test with s-like spin, and for the worst with pure p or d spin, whose a comes from polarisation alone, where there was such a test. Those errors are percentages of the all-electron HSE06 value, and a positive one lies on the side away from zero. With p or d spin, much of r²SCAN's and PBEsol's difference from HSE06 in a is this error in the core's treatment, so b and the atoms' spins compare the functionals more fairly. The field gradients weren't tested in that way. Quadrupole couplings of B, Zn, Ga, Ge and In may be somewhat off. Searching 61 defects again, with three times the random moves, found a lower state at 7 of their 183 stable charges (4%).", "definitions": "Couplings are for H = S·A·I, with the state's whole spin S, and include the sign of the isotope's magnetic moment. The isotropic part a is the contact term. The axial part b is half of the dipolar principal value of largest size, so an axial tensor has a + 2b along its axis and a − b across it. At g = 2, 28.0 MHz splits a line by 1 mT. Vzz is the electric field gradient's principal value of largest size, and η is |Vxx − Vyy|/|Vzz|. In the methods other than HSE06, b and Vzz are from the principal values whose axes lie nearest to HSE06's. An atom's spin is the net spin, in electrons, of all the space that is nearer to it than to any other atom, so a vacancy's is shared among its neighbours. The parts by angular momentum are those within its PAW sphere, which misses much of a diffuse orbital and can take in some of a neighbour's. Places are in Å from the defect's middle. They and the axes are in the Cartesian frame of the primitive cell below. A small v is a vacancy.", "structure_in_HSE06": {"in_words": "One Mg lies 0.33 Å from a 4-fold site of Si, with 3 N at 1.99 to 2.00 Å. A 3-fold site of N is empty, 1.41 Å from the Mg.", "atoms_as_element_x_y_z_spin": ["Mg -0.54 0.45 0.00 0.08", "Si 0.31 -2.12 0.00 0.30", "Si 2.09 0.23 0.00 0.28", "N -0.78 1.62 -1.60 0.00", "N -0.78 1.62 1.60 0.00", "N -2.29 -0.53 0.00 0.02"]}, "spin_on_all_atoms_by_element": {"HSE06": {"Mg": 0.08, "N": 0.28, "Si": 0.64}, "DD-PBE0": {"Mg": 0.08, "N": 0.28, "Si": 0.64}, "r²SCAN": {"Mg": 0.08, "N": 0.27, "Si": 0.65}, "PBEsol": {"Mg": 0.08, "N": 0.29, "Si": 0.63}}, "isotopes": {"²⁵Mg": {"I": "5/2", "γ/2π_MHz/T": -2.608, "Q_barn": 0.199, "natural_abundance_percent": 10.0, "tests_on_radicals": {"with s-like spin": {"all_electron_a_in_HSE06_MHz": -177, "VASP's_error_percent": {"HSE06": 0, "r²SCAN": -6, "PBEsol": 0}}, "VASP's_error_in_b_in_HSE06_percent": 1}}, "²⁹Si": {"I": "1/2", "γ/2π_MHz/T": -8.465, "natural_abundance_percent": 4.6832, "tests_on_radicals": {"with s-like spin": {"all_electron_a_in_HSE06_MHz": -416, "VASP's_error_percent": {"HSE06": 1, "r²SCAN": -5, "PBEsol": 2}}, "with pure p spin": {"all_electron_a_in_HSE06_MHz": -145, "VASP's_error_percent": {"HSE06": 3, "r²SCAN": -15, "PBEsol": 8}}, "VASP's_error_in_b_in_HSE06_percent": -1}}, "¹⁴N": {"I": "1", "γ/2π_MHz/T": 3.078, "Q_barn": 0.02044, "natural_abundance_percent": 99.632, "tests_on_radicals": {"with s-like spin": {"all_electron_a_in_HSE06_MHz": 127, "VASP's_error_percent": {"HSE06": 2, "r²SCAN": 13, "PBEsol": 5}}, "with pure p spin": {"all_electron_a_in_HSE06_MHz": 26.2, "VASP's_error_percent": {"HSE06": 6, "r²SCAN": 67, "PBEsol": 22}}, "VASP's_error_in_b_in_HSE06_percent": 3}}}, "about_the_shells": "No symmetry was imposed on the runs. The approximate point group has those of the crystal's operations that keep the nearby atoms within 0.07 Å (0.2 Å in a flexible network, if its bonds match), and the main spins and their couplings within 15%, in HSE06 or on a mesh if one was run. Spins and tensors are averaged over it, since the supercell and its k-point often have less symmetry than the defect. Where they split like nuclei by more than that, the group found is too low. A shell is the nuclei of one element that lie about as far from the defect's middle and whose principal values match within about 5% of the largest, by symmetry or by chance. Its values are their mean, and its place, neighbours and axis are those of one of them. Only the defect's own atoms, those with the most spin and the most strongly coupled are given, and none that lies nearly as close to the defect's image in the next cell. The values are for one frozen structure, whose spin can be gathered on fewer atoms than ESR finds. A real centre that hops or tunnels between like distortions shows their average, and one on another of the host's sites may differ.", "approximate_point_group": "Cs", "shells": [{"nucleus": "²⁵Mg", "count": 1, "role": "the defect's own", "place_Å": "-0.54 0.45 0.00", "from_the_nearest_atom_with_the_most_spin_Å": 2.72, "neighbours": "3 N at 1.99 to 2.00 Å", "spin_on_each_atom": {"HSE06": 0.082, "DD-PBE0": 0.082, "r²SCAN": 0.081, "PBEsol": 0.079}, "spin_in_its_sphere_in_HSE06": {"s": -0.001, "p": 0.006, "d": 0.008}, "isotropic_a_MHz": {"HSE06": 1.69, "DD-PBE0": 1.7, "r²SCAN": 1.16, "PBEsol": 0.19}, "axial_b_MHz": {"HSE06": -1.09, "DD-PBE0": -1.09, "r²SCAN": -1.14, "PBEsol": -1.03}, "principal_values_in_HSE06_MHz": [3.15, 2.4, -0.49], "axis_of_b_in_HSE06": "0.75 0.66 0.00", "quadrupole_coupling_eQVzz/h_MHz": {"HSE06": 3.16, "DD-PBE0": 3.13, "r²SCAN": 2.96, "PBEsol": 3.39}, "η_in_HSE06": 0.76}, {"nucleus": "²⁹Si", "count": 1, "role": "the one with the most spin in HSE06", "place_Å": "0.31 -2.12 0.00", "neighbours": "3 N at 1.78 Å", "spin_on_each_atom": {"HSE06": 0.297, "DD-PBE0": 0.297, "r²SCAN": 0.3, "PBEsol": 0.278}, "spin_in_its_sphere_in_HSE06": {"s": 0.089, "p": 0.093, "d": 0.004}, "isotropic_a_MHz": {"HSE06": -844, "DD-PBE0": -846, "r²SCAN": -849, "PBEsol": -783}, "axial_b_MHz": {"HSE06": -33.0, "DD-PBE0": -33.1, "r²SCAN": -33.0, "PBEsol": -28.6}, "principal_values_in_HSE06_MHz": [-910, -811, -810], "axis_of_b_in_HSE06": "-0.10 0.99 0.00"}, {"nucleus": "²⁹Si", "count": 1, "place_Å": "2.09 0.23 0.00", "from_the_nearest_atom_with_the_most_spin_Å": 2.95, "neighbours": "3 N at 1.77 to 1.78 Å", "spin_on_each_atom": {"HSE06": 0.283, "DD-PBE0": 0.284, "r²SCAN": 0.284, "PBEsol": 0.27}, "spin_in_its_sphere_in_HSE06": {"s": 0.076, "p": 0.092, "d": 0.005}, "isotropic_a_MHz": {"HSE06": -712, "DD-PBE0": -714, "r²SCAN": -717, "PBEsol": -659}, "axial_b_MHz": {"HSE06": -33.6, "DD-PBE0": -33.7, "r²SCAN": -33.5, "PBEsol": -29.7}, "principal_values_in_HSE06_MHz": [-779, -682, -675], "axis_of_b_in_HSE06": "1.00 0.10 0.00"}, {"nucleus": "¹⁴N", "count": 1, "place_Å": "2.07 2.02 0.00", "from_the_nearest_atom_with_the_most_spin_Å": 4.5, "neighbours": "3 Si at 1.72 to 1.78 Å", "spin_on_each_atom": {"HSE06": 0.084, "DD-PBE0": 0.084, "r²SCAN": 0.086, "PBEsol": 0.083}, "spin_in_its_sphere_in_HSE06": {"s": 0.012, "p": 0.049}, "isotropic_a_MHz": {"HSE06": 37.1, "DD-PBE0": 37.1, "r²SCAN": 39.6, "PBEsol": 35.0}, "core's_part_of_a_in_HSE06_MHz": -3.26, "axial_b_MHz": {"HSE06": 3.91, "DD-PBE0": 3.92, "r²SCAN": 4.07, "PBEsol": 3.67}, "principal_values_in_HSE06_MHz": [44.9, 33.4, 33.0], "axis_of_b_in_HSE06": "0.67 0.74 0.00", "quadrupole_coupling_eQVzz/h_MHz": {"HSE06": -2.23, "DD-PBE0": -2.23, "r²SCAN": -2.13, "PBEsol": -2.06}, "η_in_HSE06": 0.13}, {"nucleus": "¹⁴N", "count": 2, "place_Å": "-0.46 -2.75 -1.47", "from_the_nearest_atom_with_the_most_spin_Å": 1.78, "neighbours": "3 Si at 1.72 to 1.78 Å", "spin_on_each_atom": {"HSE06": 0.044, "DD-PBE0": 0.044, "r²SCAN": 0.044, "PBEsol": 0.043}, "spin_in_its_sphere_in_HSE06": {"s": 0.006, "p": 0.024}, "isotropic_a_MHz": {"HSE06": 19.0, "DD-PBE0": 19.0, "r²SCAN": 20.6, "PBEsol": 17.9}, "core's_part_of_a_in_HSE06_MHz": -1.6, "axial_b_MHz": {"HSE06": 2.07, "DD-PBE0": 2.08, "r²SCAN": 2.11, "PBEsol": 1.9}, "principal_values_in_HSE06_MHz": [23.1, 17.0, 16.8], "axis_of_b_in_HSE06": "0.19 0.80 0.56", "quadrupole_coupling_eQVzz/h_MHz": {"HSE06": -2.29, "DD-PBE0": -2.29, "r²SCAN": -2.21, "PBEsol": -2.12}, "η_in_HSE06": 0.07}, {"nucleus": "¹⁴N", "count": 2, "place_Å": "2.99 -0.23 -1.45", "from_the_nearest_atom_with_the_most_spin_Å": 3.59, "neighbours": "3 Si at 1.72 to 1.77 Å", "spin_on_each_atom": {"HSE06": 0.017, "DD-PBE0": 0.017, "r²SCAN": 0.016, "PBEsol": 0.018}, "spin_in_its_sphere_in_HSE06": {"s": 0.003, "p": 0.008}, "isotropic_a_MHz": {"HSE06": 10.1, "DD-PBE0": 10.1, "r²SCAN": 10.4, "PBEsol": 10.8}, "core's_part_of_a_in_HSE06_MHz": -0.45, "axial_b_MHz": {"HSE06": 0.86, "DD-PBE0": 0.86, "r²SCAN": 0.82, "PBEsol": 0.84}, "principal_values_in_HSE06_MHz": [11.8, 9.34, 9.14], "axis_of_b_in_HSE06": "0.86 -0.07 -0.51", "quadrupole_coupling_eQVzz/h_MHz": {"HSE06": -2.3, "DD-PBE0": -2.3, "r²SCAN": -2.23, "PBEsol": -2.13}, "η_in_HSE06": 0.08}, {"nucleus": "¹⁴N", "count": 1, "place_Å": "1.92 -2.90 0.00", "from_the_nearest_atom_with_the_most_spin_Å": 1.78, "neighbours": "3 Si at 1.72 to 1.78 Å", "spin_on_each_atom": {"HSE06": 0.011, "DD-PBE0": 0.011, "r²SCAN": 0.009, "PBEsol": 0.014}, "spin_in_its_sphere_in_HSE06": {"s": 0.002, "p": 0.006}, "isotropic_a_MHz": {"HSE06": 7.94, "DD-PBE0": 7.93, "r²SCAN": 7.25, "PBEsol": 9.84}, "core's_part_of_a_in_HSE06_MHz": -0.3, "axial_b_MHz": {"HSE06": 0.62, "DD-PBE0": 0.62, "r²SCAN": 0.55, "PBEsol": 0.68}, "principal_values_in_HSE06_MHz": [9.18, 7.35, 7.28], "axis_of_b_in_HSE06": "-0.57 0.82 0.00", "quadrupole_coupling_eQVzz/h_MHz": {"HSE06": -2.36, "DD-PBE0": -2.37, "r²SCAN": -2.29, "PBEsol": -2.2}, "η_in_HSE06": 0.06}, {"nucleus": "¹⁴N", "count": 1, "place_Å": "-2.29 -0.53 0.00", "from_the_nearest_atom_with_the_most_spin_Å": 3.05, "neighbours": "2 Si at 1.66 Å and 1 Mg at 2.00 Å", "spin_on_each_atom": {"HSE06": 0.018, "DD-PBE0": 0.018, "r²SCAN": 0.018, "PBEsol": 0.018}, "spin_in_its_sphere_in_HSE06": {"s": 0.002, "p": 0.008}, "isotropic_a_MHz": {"HSE06": 6.78, "DD-PBE0": 6.81, "r²SCAN": 7.7, "PBEsol": 5.96}, "core's_part_of_a_in_HSE06_MHz": -0.48, "axial_b_MHz": {"HSE06": 0.73, "DD-PBE0": 0.74, "r²SCAN": 0.76, "PBEsol": 0.67}, "principal_values_in_HSE06_MHz": [8.25, 6.08, 6.02], "axis_of_b_in_HSE06": "0.93 -0.36 0.00", "quadrupole_coupling_eQVzz/h_MHz": {"HSE06": -1.56, "DD-PBE0": -1.56, "r²SCAN": -1.49, "PBEsol": -1.47}, "η_in_HSE06": 0.97}], "agreement_between_methods": {"about": "Each is against HSE06. The overlap is 1 − Σ|s − s′|/Σ(|s| + |s′|) over all atoms, and is 1 where their spins are the same. The counts and the mean are over the shells above that have a principal value of 5 MHz or more in HSE06, and the mean is of the changes' sizes, in the principal value whose axis lies nearest to that of HSE06's largest. DD-PBE0 has nearly HSE06's share of exact exchange in this host, so their agreement is little test.", "DD-PBE0": {"overlap_of_the_atoms'_spins": 1.0, "shells_with_the_same_sign_of_a": "7 of 7", "same_strongest_shell": true, "mean_change_in_the_largest_principal_value_percent": 0}, "r²SCAN": {"overlap_of_the_atoms'_spins": 0.99, "shells_with_the_same_sign_of_a": "7 of 7", "same_strongest_shell": true, "mean_change_in_the_largest_principal_value_percent": 5}, "PBEsol": {"overlap_of_the_atoms'_spins": 0.96, "shells_with_the_same_sign_of_a": "7 of 7", "same_strongest_shell": true, "mean_change_in_the_largest_principal_value_percent": 9}}, "host_crystal": {"space_group": "P6_3/m", "primitive_cell_Å": ["0.0000 0.0000 -2.9061", "3.8027 -6.5865 0.0000", "-7.6055 0.0000 0.0000"], "supercell_matrix": [[0, 2, 1], [0, 1, -1], [-4, -1, 0]], "nearest_image_Å": 13.2}, "run_times": ["a rough start in PBEsol or PBEsol+U, an HSE06 relaxation, and the couplings in HSE06 and then in the three other methods, in VASP (167 atoms): 2,060 s on 16 vCPUs (AMD EPYC)."]}